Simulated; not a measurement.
{"formula": "AgAu6Bi", "space_group": "P4/mmm", "property": "relaxed structure and formation energy", "method": {"name": "r²SCAN", "program": "dft", "known_error": "On alloys and other crystals with few anions or none in our tests, it missed measured formation enthalpies by 0.05 eV per atom and volumes by 1.5% on average. Its competing phases and elements may have used any of our builds. Put on one zero, their energies agreed within 0.13 meV per atom in nine of ten, but about one magnetic run in fifty ended in another state."}, "notes": ["A learned potential took the relaxation's first steps, and DFT finished it. No distortion of lower symmetry was looked for, except any that an order of spins or orbitals brings, so the crystal may be unstable against one.", "The values with spin–orbit coupling rest on a further run, with no atom moved. All the others leave it out. In our tests on four compounds of Pb, formation energies lay 0.12 eV per atom below measured enthalpies on average without the coupling, and 0.03 below with it.", "The hull is built from a list of measured and predicted phases of these elements, in the same method. Most of those were relaxed by a learned potential and then loosely by DFT, which in a few left the potential's cell as it was.", "In our tests the cohesive energies of 22 transition metals missed by 0.4 eV per atom on average, and a compound carries its elements' errors in proportion.", "Without spin–orbit coupling, which lowers free atoms of Tl, Pb, Bi and Po, the cohesive energy is too high.", "The states at the Fermi level are averaged over about 0.1 eV.", "A label such as Au1 counts that element's sites, in the structure's order.", "The formation energy is relative to fcc Ag, fcc Au and rhombohedral Bi.", "Our list of phases has no other structure of this formula, so none was compared."], "structure": {"cell": {"a": 4.259, "c": 8.36}, "sites": [["Ag", "1a", 0, 0, 0], ["Au", "1c", 0.5, 0.5, 0], ["Au", "1d", 0.5, 0.5, 0.5], ["Au", "4i", 0, 0.5, 0.2335], ["Bi", "1b", 0, 0, 0.5]], "relaxed_in": "r²SCAN", "before_relaxation": {"source": "a calculated one from the Alexandria database", "space_group": "P4/mmm", "cell": {"a": 4.409, "c": 8.022}, "sites": [["Ag", "1a", 0, 0, 0], ["Au", "1c", 0.5, 0.5, 0], ["Au", "1d", 0.5, 0.5, 0.5], ["Au", "4i", 0, 0.5, 0.2342], ["Bi", "1b", 0, 0, 0.5]]}}, "values": {"formation_energy_eV_per_atom": 0.04, "energy_above_hull_meV_per_atom": 73, "cohesive_energy_eV_per_atom": 3.17, "band_gap_eV": 0.0, "states_at_fermi_level_per_eV_per_atom": 0.3, "unenhanced_sommerfeld_coefficient_mJ_per_K2_per_mol_of_atoms": 0.71, "density_g_per_cm3": 16.41, "volume_Å3_per_atom": 18.96, "magnetic_order": "none", "formation_energy_with_spin_orbit_eV_per_atom": 0.08, "band_gap_with_spin_orbit_eV": 0.0, "states_at_fermi_level_with_spin_orbit_per_eV_per_atom": 0.37, "dimensions_of_bonding": 3, "is_polar": false, "nearest_neighbours_Å": {"Ag–Au": 2.89, "Au–Au": 2.89, "Au–Bi": 3.01}, "neighbours": {"Ag": "12 Au (8 at 2.89 and 4 at 3.01 Å) [cuboctahedron]", "Au1": "8 Au at 2.89 Å and 4 Ag at 3.01 Å [cuboctahedron]", "Au2": "4 Bi at 3.01 Å and 8 Au at 3.08 Å [cuboctahedron]", "Au3": "2 Ag at 2.89 Å, 8 Au (2 at 2.89, 4 at 3.01 and 2 at 3.08 Å) and 2 Bi at 3.08 Å [cuboctahedron]", "Bi": "12 Au (4 at 3.01 and 8 at 3.08 Å) [cuboctahedron]"}, "lowest_mixture_of_other_formulas": [{"formula": "AgAu8", "space_group": "I4/mmm", "share_of_atoms": 0.45, "formation_energy_eV_per_atom": -0.028, "structure_is_from": "Alexandria"}, {"formula": "AgAu3", "space_group": "Pm-3m", "share_of_atoms": 0.3, "formation_energy_eV_per_atom": -0.06, "structure_is_from": "the Materials Project"}, {"formula": "AuBi", "space_group": "P6_3/mmc", "share_of_atoms": 0.25, "formation_energy_eV_per_atom": -0.012, "structure_is_from": "Alexandria"}], "energy_above_that_mixture_meV_per_atom": 73}, "notes_on_the_results": {"notes": ["No lower state came from starting with parallel spins."]}, "run_times": {"relaxation_and_ground_state": ["The learned potential PET-MAD, first guess at the structure, which DFT may not use (8 atoms): 11 s on 4 vCPUs (AMD EPYC).", "r²SCAN single point, 5 runs (8 atoms): from 11 s (216 k-points, light settings) to 20 s (576 k-points) on 4 vCPUs (Intel Xeon), summing to 75 s.", "r²SCAN relaxation (8 atoms, 294 k-points, 6 steps): 27 s on 4 vCPUs (Intel Xeon).", "r²SCAN relaxation (8 atoms, 576 k-points, 5 steps): 36 s on 16 vCPUs (Intel Xeon).", "r²SCAN single point with band energies (8 atoms, 294 k-points, bands at 158 k-points): 35 s on 4 vCPUs (Intel Xeon).", "r²SCAN single point with density of states (8 atoms, 128 k-points, 1,024-point k-mesh for the density of states): 27 s on 4 vCPUs (Intel Xeon).", "r²SCAN+SOC single point with density of states (8 atoms, 128 k-points, 1,024-point k-mesh for the density of states): 22 s on 16 vCPUs (Intel Xeon).", "Together these used 27 vCPU-minutes."]}}